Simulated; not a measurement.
{"formula": "Cd2V2O7", "space_group": "C2/m", "property": "Seebeck coefficient against doping and temperature", "of": {"carriers": "holes"}, "method": {"name": "Boltzmann equation at a constant relaxation time, on r²SCAN's bands with spin–orbit coupling", "program": "The DFT code and BoltzTraP2 26.3.1", "known_error": "In our only tests with gaps over 1 eV in r²SCAN, on three oxides and TiCoSb, whose gaps reach 2.2 eV, it fell short of all 14 measured coefficients, typically by a third."}, "notes": ["BoltzTraP2 interpolated the bands from 285 k-points that symmetry leaves distinct, and misses further points near the edges by about 1 meV.", "Each mass is that of one parabolic band with as many holes and the same conductivity or Seebeck coefficient.", "The values without an axis are for grains of all orientations side by side. In so low a symmetry the axes are the conductivity's principal ones, which are found anew at each doping and temperature.", "While one sign of carrier conducts, the coefficient depends on how the relaxation time changes with energy, and not on its length. The second set of values has scattering in proportion to the density of states, which in doped crystals missed measurements by more, nearly always falling short, and sometimes had the wrong sign.", "Doping only moves the Fermi level in the static crystal's bands, which is crude at 10²¹ per cm³. Phonon drag and polarons are left out, and whether the crystal can be so doped or so heated isn't calculated.", "The remaining notes are on the crystal's structure and ground state.", "In our tests on thirteen oxides of pentavalent V, the gap in r²SCAN was from 13% narrower than the measured one to 30% wider, and more often wider."], "caution": "Some of these results are doubtful; see the notes after them.", "values": {"net_doping_per_cm3": [1e+18, 1e+19, 1e+20, 1e+21], "seebeck_coefficient_microvolt_per_K": {"300 K": [649, 451, 258, 111], "600 K": [761, 563, 367, 186], "900 K": [818, 619, 422, 230]}, "seebeck_coefficient_with_scattering_by_density_of_states_microvolt_per_K": {"300 K": [592, 394, 203, 32], "600 K": [680, 482, 285, 99], "900 K": [740, 541, 344, 152]}, "seebeck_coefficient_by_axis_microvolt_per_K": {"best conducting": {"300 K": [640, 442, 249, 92], "600 K": [739, 541, 345, 162], "900 K": [794, 596, 398, 206]}, "second": {"300 K": [654, 456, 265, 128], "600 K": [781, 582, 386, 206], "900 K": [835, 636, 438, 245]}, "third": {"300 K": [696, 499, 305, 158], "600 K": [814, 616, 419, 229], "900 K": [859, 661, 463, 266]}}, "conductivity_over_relaxation_time_1e18_per_ohm_m_s": {"300 K": [0.013, 0.13, 1.3, 11], "600 K": [0.0097, 0.096, 0.95, 8.4], "900 K": [0.007, 0.07, 0.69, 6.3]}, "conductivity_over_relaxation_time_by_axis_1e18_per_ohm_m_s": {"best conducting": {"300 K": [0.026, 0.26, 2.6, 21], "600 K": [0.018, 0.18, 1.7, 14], "900 K": [0.011, 0.11, 1.1, 9.9]}, "second": {"300 K": [0.0076, 0.076, 0.75, 7.3], "600 K": [0.0065, 0.065, 0.64, 6.0], "900 K": [0.0051, 0.051, 0.51, 4.8]}, "third": {"300 K": [0.0041, 0.041, 0.43, 5.4], "600 K": [0.0048, 0.048, 0.49, 5.0], "900 K": [0.0044, 0.044, 0.44, 4.3]}}, "fermi_level_below_the_valence_band_top_eV": {"300 K": [-0.13, -0.07, -0.01, 0.09], "600 K": [-0.33, -0.21, -0.09, 0.05], "900 K": [-0.56, -0.38, -0.2, -0.01]}, "conductivity_mass_in_electron_masses": {"300 K": [2.2, 2.2, 2.2, 2.5], "600 K": [2.9, 2.9, 3.0, 3.3], "900 K": [4.0, 4.0, 4.1, 4.5]}, "seebeck_mass_in_electron_masses": {"300 K": [3.3, 3.3, 3.4, 4.1], "600 K": [4.0, 4.0, 4.0, 4.2], "900 K": [4.1, 4.1, 4.1, 4.1]}, "highest_power_factor_over_relaxation_time_1e10_W_per_m_K2_s": {"300 K": 14, "600 K": 29, "900 K": 33}, "doping_at_that_power_factor_per_cm3": {"300 K": 1e+21, "600 K": 1e+21, "900 K": 1e+21}, "seebeck_coefficient_at_that_power_factor_microvolt_per_K": {"300 K": 111, "600 K": 186, "900 K": 230}, "gap_of_these_bands_eV": 2.85}, "structure": {"cell": {"a": 7.049, "b": 9.028, "c": 4.991, "beta": 103.09}, "sites": [["Cd", "4g", 0, 0.3059, 0], ["V", "4i", 0.2267, 0, 0.4083], ["O", "2c", 0, 0, 0.5], ["O", "4i", 0.3949, 0, 0.7113], ["O", "8j", 0.2376, 0.1552, 0.2203]], "relaxed_in": "r²SCAN", "starting_structure": "a calculated one from the Materials Project"}, "ground_state": {"method": "r²SCAN", "program": "dft", "energy_above_hull_meV_per_atom": 0, "magnetic_order": "none"}, "notes_on_the_results": {"notes": ["The bands have a gap of 2.85 eV, against a gap of 2.85 eV without spin–orbit coupling.", "Within 0.3 eV of their top, the valence bands have maxima at the zone-boundary point k = (0, 0, 0.5) (one valley), at the zone-boundary point k = (0, 1, 0) (one valley, 0.14 eV lower), at a point near k = (0, 0.28, 0) (2 valleys, 0.15 eV lower) and at a point near k = (0, 0.5, 0) (2 valleys, 0.25 eV lower). Here k is in the reciprocal axes of the conventional cell. Valleys with a barrier of under 15 meV between them count as one.", "The highest power factor is sought among the dopings of 10¹⁷ to 10²¹ per cm³ that give the coefficient the carriers' own sign, and leave the Fermi level within 0.5 eV of the gap. At 300, 600 and 900 K it is still rising at one of those limits."]}, "run_times": {"this_property": ["r²SCAN+SOC single point with band energies, 2 runs (11 atoms, 60 k-points): 16 s (bands at 89 k-points) and 24 s (bands at 236 k-points) on 16 vCPUs (AMD EPYC).", "BoltzTraP2, band interpolation and Boltzmann transport (11 atoms, 11 bands, 285 irreducible k-points): 6 s on 4 vCPUs (AMD EPYC).", "BoltzTraP2, band interpolation and search for valleys (11 atoms, 11 bands, 285 irreducible k-points): 2 s on 4 vCPUs (AMD EPYC).", "Together these used 11 vCPU-minutes."]}}